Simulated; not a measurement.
{"property": "adsorption energy", "adsorbate": "ZnEt2", "adsorbate_name": "diethylzinc", "adsorbate_formula": "C4H10Zn", "surface": "a free monolayer of MoSe₂", "series": ["Adsorption of ZnEt2 on layered materials, changing the material"], "definition": "The energy of the slab with one adsorbate, less those of the relaxed clean slab and the free adsorbate, so that a negative one means binding. It has no zero-point, thermal or spin–orbit term.", "method": "Plane-wave PAW DFT, with a dipole correction and Gaussian smearing of 0.01 eV, extrapolated to none. r²SCAN+rVV10 relaxed the slabs at a cutoff of 570 eV with a shifted 2×2 mesh. rev-vdW-DF2, RPBE-D3, HSE06-D3 and ωB97M-V are self-consistent single points on those structures, at 510 eV (570 for ωB97M-V). D3 is the dftd3 library's, with zero damping for RPBE and Becke–Johnson damping for HSE06. The free adsorbate is in a box, at Γ, relaxed from a conformer that the learned potential OrbMol chose. The DFT code's cutoffs are the middle of a smooth edge, and its single points have its search for lower electronic states. The slab's runs have no spin, and that with the adsorbate was tested for a magnetic state.", "slab": "The sheet has the bulk crystal's lattice, and one atom is held so that it can't drift. Its cell has 32 Se and 16 Mo, and one adsorbate on one side, which is 0.66 per nm².", "search": "The learned potential PET-MAD with D3 and another learned potential proposed poses from 240 starts and 48 further moves. DFT took a few steps in 10 trials, and went on to relax 4. The search was for the whole molecule, and didn't look for its reactions, whose products may lie much lower. Starts were put in contact, so a barrier may lie between the gas and a structure here.", "known_errors": "Against 9 measured energies of hydrocarbons, N₂ and CO on graphite or graphene, r²SCAN+rVV10 passed our check. It missed them by 0.01 eV on average (3% of their mean), and changes between like cases by 0.02 eV (7%). The other methods' errors in the energies were 6% in rev-vdW-DF2 and 6% in RPBE-D3. None of those adsorbates had Zn, so this case counts as unchecked. In 76 adsorptions of molecules on silicon and, less often, its oxide and nitride, mostly weak ones, the mean differences from our values corrected to CCSD(T) were 8% (0.05 eV) for r²SCAN+rVV10, 10% for rev-vdW-DF2, 12% for ωB97M-V, 15% for RPBE-D3 and 17% for HSE06-D3. In 70 random cases, two searches that were at least as thorough as this one differed by over 0.05 eV in five (by up to 1.2 eV, or about 50%), and in a sixth only one of them found a minimum with the molecule whole. So a lower structure is missed in a few per cent or more. In 25 cases, 1.3 to 2 times the area moved the energy by 0.02 eV on average (1%), and 0.19 at most. In 27 cases on nine crystalline faces, a slab half as thick again moved it by 0.01 eV on average (1%) and 0.08 at most, but on rutile TiO₂(110) the thickness moved it by up to 0.3 eV (12%).", "adsorption_energy_eV": {"r²SCAN+rVV10": -0.51, "rev-vdW-DF2": -0.45, "RPBE-D3": -0.63, "HSE06-D3": -0.76, "ωB97M-V": -0.59}, "agreement": "The 5 functionals agree on the sign. They span 0.31 eV, or 61% of r²SCAN+rVV10's value.", "log10_of_the_desorption_rate_per_s": {"about": "Only an estimate, which takes the binding energy for the barrier. Its prefactor of 1e16 per second is assumed, and could be off by two or three powers of ten. Each 0.1 eV of error in the energy is about another, and r²SCAN+rVV10 mostly binds too strongly, so the true rate is probably higher, and may lie outside the range. A reaction may come first.", "150 °C": {"r²SCAN+rVV10": 10, "range_over_the_functionals": [7, 11]}, "300 °C": {"r²SCAN+rVV10": 12, "range_over_the_functionals": [9, 12]}}, "in_r²SCAN+rVV10": {"geometry": {"about": "A bond here is a distance within 0.4 Å of the sum of two covalent radii, or 0.3 Å with H.", "binding": "No atom of it is within bonding distance of the surface, and it has no ordinary hydrogen bond.", "pair_that_comes_nearest_to_a_bond_ang": {"adsorbate Zn to surface Se": 3.66}, "height_of_its_lowest_Zn_over_the_outermost_Se_ang": 3.26, "largest_move_in_the_slab_but_for_H_ang": {"Se": 0.01}, "shortest_distance_to_its_periodic_images_ang": 6.67}, "parts_of_the_energy_eV": {"straining_the_slab": 0.0, "straining_the_adsorbate": 0.01, "joining_the_two_in_those_shapes": -0.52}, "rVV10's_term_within_the_whole_eV": -0.36, "bader_charges_e": {"net_on_the_adsorbate's_atoms": -0.02}, "dipole_of_the_free_adsorbate_debye": 0.04, "shift_of_the_vacuum_level_on_adsorption_eV": -0.04, "structure": {"about": "In Å, from the slab's nearest atom, with z along the outward normal.", "cell_ang": [[13.222, 0.0, 0.0], [-6.611, 11.45, 0.0], [0.0, 0.0, 27.0]], "adsorbate": ["Zn 2.46 1.41 3.27", "C 1.63 4.21 3.48", "C 2.86 3.31 3.35", "H 1.89 5.27 3.49", "H 0.93 4.06 2.65", "H 1.08 4.01 4.40", "H 3.53 3.47 4.20", "H 3.44 3.59 2.46", "C 3.26 -1.40 3.47", "C 2.04 -0.48 3.35", "H 3.83 -1.21 4.38", "H 2.98 -2.46 3.48", "H 3.95 -1.27 2.63", "H 1.45 -0.75 2.47", "H 1.38 -0.63 4.21"], "nearest_atoms_of_the_slab": ["Se 0.00 0.00 0.00", "Se 4.97 2.85 0.00", "Se 3.31 0.00 0.00", "Se 1.65 2.85 0.00", "Se 4.96 -2.87 0.01", "Se 3.31 5.72 0.01", "Se 1.66 -2.87 0.01", "Se 0.00 5.72 0.01", "Se -1.65 2.86 0.00", "Se 6.61 0.00 0.00"]}}, "orbital_levels_from_the_vacuum_eV": {"about": "A thin slab's edges differ from a thick crystal's, and may be those of either face. An empty level within 1.2 eV of the vacuum is left out.", "r²SCAN+rVV10": {"clean_slab_over_the_whole_zone": {"highest_filled": -5.58, "lowest_empty": -4.02}, "free_adsorbate": {"highest_filled": -5.64}, "with_the_adsorbate_on_the_mesh": {"highest_filled": -5.58, "lowest_empty": -3.93, "shares_of_those_on_the_adsorbate": [0.0, 0.0]}}, "HSE06": {"clean_slab_over_the_whole_zone": {"highest_filled": -5.73, "lowest_empty": -3.82}, "free_adsorbate": {"highest_filled": -6.17}, "with_the_adsorbate_on_the_mesh": {"highest_filled": -5.75, "lowest_empty": -3.74, "shares_of_those_on_the_adsorbate": [0.0, 0.0]}}}, "runs_below": "They are those on the slab with its adsorbate, and any that ran out of memory. The references' had like inputs, and are left out with their warnings. The first steps were stopped after six on purpose, which the DFT code can call a failure.", "run_times": ["run in the DFT code that needed more memory, 5 runs: 34 to 1,981 s each on 8 vCPUs (AMD EPYC, Intel Xeon).", "relaxations with a learned potential, and not DFT (63 atoms): 38 s on one shared H100.", "search for poses with the learned potential PET-MAD-S 1.6.0 and D3 (63 atoms): 645 s on 16 vCPUs (AMD EPYC).", "r²SCAN+rVV10 first steps from several poses in the DFT code, 3 runs (63 atoms): 747 to 980 s each on 8 vCPUs (AMD EPYC, Intel Xeon).", "r²SCAN+rVV10 relaxation, 4 runs (63 atoms): 89 to 348 s each on 8 vCPUs (AMD EPYC, Intel Xeon).", "r²SCAN+rVV10 single point, 2 runs (63 atoms): 406 to 705 s each on 16 vCPUs (AMD EPYC).", "rev-vdW-DF2 and RPBE single points (63 atoms): 236 s on 8 vCPUs (Intel Xeon).", "HSE06 single point (63 atoms): 1,276 s on 16 vCPUs (Intel Xeon).", "run in the DFT code that needed more memory: 4,355 s on 16 vCPUs (Intel Xeon).", "ωB97M-V single point (63 atoms): 2,161 s on 32 vCPUs (AMD EPYC)."]}